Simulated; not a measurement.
{"formula": "CsKTe5", "space_group": "Cm", "property": "refractive index and optical absorption", "method": {"name": "r²SCAN+rVV10 by independent particles, moved to HSE06's gap, without excitons, local fields, phonons or spin–orbit coupling", "program": "dft", "known_error": "In our tests on 54 crystals with direct gaps over 1.2 eV, it missed the refractive index measured below the gap by 3% on average, while Abbe numbers were about a quarter too high, and absorption near the edge was often only half the measured."}, "notes": ["If p, d or f levels of Te form a band edge, spin–orbit coupling mixes them, which can brighten a weak or forbidden transition, though not one that parity forbids, and can shrink the spread between polarisations.", "The remaining notes are on the crystal's structure and ground state.", "Without spin–orbit coupling, a narrow gap in r²SCAN+rVV10 of a compound of Sb, Te, Hg or Tl can be too wide as well as too narrow."], "caution": "Some of these results are doubtful; see the notes after them.", "structure": {"cell": {"a": 11.777, "b": 9.157, "c": 5.759, "beta": 117.2}, "sites": [["Cs", "2a", 0, 0, 0], ["K", "2a", 0.3658, 0, 0.7135], ["Te", "2a", 0.6833, 0, 0.358], ["Te", "4b", 0.092, 0.2643, 0.6028], ["Te", "4b", 0.2776, 0.2567, 0.1234]], "relaxed_in": "r²SCAN+rVV10", "starting_structure": "a calculated one from the Open Quantum Materials Database"}, "values": {"refractive_index_at_long_wavelengths": 3.36, "electronic_permittivity": 11.4, "refractive_index_at_589_nm": 3.95, "refractive_index_at_589_nm_by_polarisation": {"nearly perpendicular to the bc plane": 2.12, "along b": 4.73, "at 9° from c": 4.98}, "birefringence_at_long_wavelengths": 0.747, "birefringence_at_589_nm": 2.855, "abbe_number": null, "onset_of_direct_absorption_at_1_per_μm_eV": 1.25, "onset_above_band_gap_eV": 0.37, "onset_of_direct_absorption_at_10_per_μm_eV": 1.35, "direct_absorption_at_589_nm_per_μm": 27, "efficiency_of_an_ideal_solar_cell_0.5_μm_thick_by_direct_absorption_percent": 20.4}, "ground_state": {"method": "r²SCAN+rVV10", "program": "dft", "energy_above_hull_meV_per_atom": 12, "magnetic_order": "none"}, "notes_on_the_results": {"notes": ["Every transition is moved up by 0.39 eV, which makes the least direct gap 1.14 eV, as in HSE06. The band gap in HSE06 is 0.88 eV, and without phonons nothing is absorbed between the two.", "The transition across r²SCAN+rVV10's least direct gap, at Γ, is forbidden or nearly so: its Kane energy 2|p|²/m is under 0.01 eV. The first transition at that point whose mean Kane energy is 1 eV or more lies 0.53 eV higher.", "Some polarisation reaches 1 per μm at 1.23 eV, and at 1.43 eV all of them do, a spread of 0.20 eV. The first polarisation lies at 51° from a and the last at 19° from c, 85° apart.", "Up to 8 eV, the mean ε₂, smoothed by 0.1 eV, has peaks of 17 at 2.5 eV and 4.9 at 5.9 eV.", "Light of 589 nm lies above the direct gap, so the index there is the real part of a complex one, which we haven't tested and which can change fast with the wavelength. The mean index doesn't rise from 656 nm to 486, where it is 3.77 and 3.28, so it has no Abbe number.", "The mean indices, the absorption, its onsets and the efficiency are from n and k averaged over the three principal polarisations, whose permittivities are the eigenvalues of the complex tensor. The electronic permittivity is the mean of those eigenvalues in the static limit, and so needn't be the mean index squared. At 589 nm the three polarisations have indices of 2.16, 4.73 and 4.95, and coefficients 4πk/λ of 43, 26 and 13 per μm. The principal polarisations aren't all linear here, so their indices differ from those of linear ones, which give the birefringence. The onsets that are given for single polarisations are for linear ones, which needn't be these. Where the polarisations differ much, a real film or powder can be far from their mean, depending on its grains' size and orientation.", "Sunlight (AM1.5G) offers 52.1 mA/cm² above the band gap of 0.88 eV, of which a film 500 nm thick on a mirror, with no reflection at its front, absorbs 37.9 by direct transitions. With only the radiative loss of a perfect absorber with that gap, a film's efficiency would be 20.4%.", "Spin–orbit coupling, which is left out, narrows the least direct gap by 0.07 eV, and may move the onsets by as much.", "The onsets share the error of HSE06's gap. In our tests on 27 semiconductors to which it gave under 1 eV, HSE06 missed the measured gap by 0.2 eV on average."]}, "run_times": {"this_property": ["HSE06 single point with band energies (7 atoms, 75 k-points, bands at 9 k-points): 32 s on 16 vCPUs (Intel Xeon).", "r²SCAN+rVV10 single point with independent-particle optics (7 atoms, 126 k-points, 96 bands, k·p interpolation between the k-points): 46 s on 4 vCPUs (AMD EPYC).", "r²SCAN+rVV10 single point with independent-particle optics (7 atoms, 126 k-points, 1 k-point for the optics, 13 empty bands): 56 s on 4 vCPUs (Intel Xeon).", "Together these used 15 vCPU-minutes."]}}